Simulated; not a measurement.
{"material": "amorphous SiO₂/largely crystalline HfO₂ with an oxide layer of 75% Sr and 25% Lu", "family": "dipole layers between amorphous silica and largely crystalline hafnia", "design": {"dopant": "Sr", "codopant": "Lu", "share": 25}, "added_cations_1e14_per_cm2": {"Lu": 1.81, "Sr": 5.44}, "method": "Learned potentials made this structure. NEP89 quenched the two films, and PET-MAD relaxed them, and then, with every mass set to 25 u, melted the middle of the stack at 5000 K, held it at 3200 K for 4.5 ps, cooled it to 1400 K in 9 ps and then to 100 K, and relaxed it. r²SCAN at 500 eV (PAW, Γ point, dipole correction) then relaxed it for up to 12 steps, towards 0.12 eV/Å. Atoms tagged 0 stayed where the potentials put them, and those tagged 2 moved as one body. The undoped stacks' and crystalline oxides' values were calculated beforehand in the DFT code, with the same PAW files. A threshold shift is the vacuum step of a blank, which is the same stack with a layer of HfO₂, less this stack's.", "check_against_measurements": "This method missed its check: for six elements, differences between mean shifts were 0.32 V off, where 0.25 was allowed and predicting no change gives 0.44. That supports a large change's direction, and not its size. The other quantities are unchecked. No measured shift was compared for Lu. Measured with Sr alone, in other stacks: the most negative of five caps of unknown dose (Kirsch et al., Applied Physics Letters, 2008), whose shifts were 0.25 to 0.6 V in size (Sivasubramani et al., VLSI Symposium 2007).", "limits": "There is no silicon channel, gate metal or fixed charge, and the layer was put at the interface by hand. The potentials have no explicit long-range electrostatics. PET-MAD's energies favour large dipoles more than r²SCAN's do, so it probably exaggerates differences between layers. The slab's free faces can set its gap. The melt's height is fixed by an assumed volume for each oxide, which the added thickness mostly repeats.", "note": "This is one small glass. Its step scatters from glass to glass by 0.6 to 1.2 V, depending on the layer, so only the mean of many is a prediction. A state's shares are as the DFT code divides it among the atoms, and another division would give other shares.", "zero_of_the_shifts": "The blank only adds HfO₂ to HfO₂, which should shift nothing, yet its vacuum step lies 0.26 ± 0.05 V from that of the stack with no layer, for an unknown cause. So the zero of these shifts is unsure by about that much, and those from the blank were mostly more negative than the measured ones.", "threshold_shift_of_all_cells_V": {"mean": -1.041, "standard_error": 0.085, "cells": 128, "mean_from_the_stack_with_no_layer": -0.776}, "r2SCAN": {"vacuum_step_hafnia_less_silica_eV": -0.051, "slab_gap_eV": 3.938, "highest_filled_state_shares": {"O": 0.95, "Si": 0.0, "Hf": 0.04, "Sr": 0.02, "Lu": 0.0}, "lowest_empty_state_shares": {"O": 0.65, "Si": 0.17, "Hf": 0.02, "Sr": 0.09, "Lu": 0.07}, "threshold_shift_V": -1.498, "largest_force_left_eV_per_angstrom": 0.088, "dopants": {"Lu": {"effective_coordination_number": 3.72, "oxygen_bond_angstrom": 2.108, "share_of_its_oxygens_on_Si": 0.5, "share_of_its_oxygens_on_Hf": 0.5}, "Sr": {"effective_coordination_number": 5.29, "oxygen_bond_angstrom": 2.522, "share_of_its_oxygens_on_Si": 0.29, "share_of_its_oxygens_on_Hf": 0.71}}, "Si_O_Si_bridges": 44, "oxygens_on_one_Si": 8, "O_O_bonds": 0}, "structure_from_the_learned_potentials": {"cell_angstrom": [10.5, 10.5, 29.0], "elements": "O O Si O O O O O O O Si O O O Si Si O O Si Si O O Si Si O O Si O Si Si O Si Si Si Si Si O Si Si O Si O Si O O O O O Si O O O O O O Si O O O O O O O Si O O Si O O O O O Hf O O Hf O O O O O Hf Hf Hf O Hf O O O O Hf O O O Hf O O Hf Hf O O O O O O O Hf O O O Hf Hf Hf O O O O O O O O Hf O O O Hf Hf Hf O Hf O Hf O O Hf O O O O Hf Hf Hf O O O Sr Lu O O Sr Sr O Sr O O O O O Sr Sr Lu", "tags": "01011101001011010000100101111100011100000000010100001111011111011111100021121221221111222221221111221121121221112112212122112112122221121122122111111111111111111", "positions_angstrom": [[8.918, 8.432, 8.273], [1.842, 8.162, 11.634], [9.775, 1.052, 7.04], [7.744, 10.015, 10.074], [9.764, 8.459, 10.891], [5.52, 0.715, 10.96], [4.837, 8.443, 7.871], [1.314, 6.72, 13.703], [6.283, 1.078, 8.487], [0.777, 1.049, 6.452], [5.326, 7.907, 13.012], [5.702, 6.305, 5.443], [0.888, 10.439, 10.691], [5.052, 6.657, 9.887], [7.134, 6.383, 6.315], [0.547, 9.184, 11.675], [3.78, 4.45, 5.188], [2.109, 9.531, 5.327], [1.842, 8.138, 6.169], [5.511, 2.351, 7.842], [6.335, 8.424, 14.121], [2.535, 3.349, 7.142], [4.111, 5.93, 5.839], [7.974, 3.776, 10.311], [6.579, 3.515, 7.619], [3.201, 0.164, 18.307], [0.548, 1.231, 9.803], [3.058, 3.234, 11.909], [2.493, 7.106, 12.677], [8.518, 8.591, 9.844], [4.159, 5.885, 7.463], [8.142, 3.76, 7.341], [2.794, 3.078, 8.711], [10.32, 3.46, 11.929], [2.382, 4.514, 11.216], [0.985, 6.152, 15.218], [8.94, 2.442, 6.74], [2.239, 0.499, 6.025], [9.228, 8.556, 6.683], [8.087, 7.658, 5.913], [5.133, 6.892, 8.306], [8.111, 5.044, 6.316], [3.501, 2.99, 5.877], [4.367, 2.756, 8.91], [4.866, 2.257, 6.367], [0.818, 4.691, 11.601], [2.849, 6.98, 5.52], [6.703, 4.773, 10.558], [3.508, 9.333, 8.201], [3.264, 0.193, 7.307], [6.653, 6.576, 7.857], [2.259, 8.384, 7.738], [7.574, 7.363, 10.398], [3.094, 5.836, 11.841], [0.216, 2.755, 13.311], [4.301, 10.139, 11.185], [0.204, 7.961, 6.225], [2.467, 4.391, 9.6], [7.538, 2.222, 10.432], [6.013, 6.498, 12.372], [5.125, 8.829, 11.706], [10.447, 2.337, 10.779], [8.663, 4.085, 8.852], [6.804, 0.84, 10.0], [3.62, 9.763, 9.744], [8.85, 4.098, 11.649], [6.372, 6.348, 10.774], [1.908, 1.818, 9.184], [1.581, 7.264, 16.251], [9.102, 10.183, 6.43], [2.8, 1.732, 5.095], [9.939, 0.973, 8.659], [10.303, 8.091, 23.479], [8.898, 8.834, 15.803], [3.283, 0.183, 12.264], [6.803, 2.844, 23.481], [3.405, 2.613, 18.134], [1.556, 4.137, 23.853], [3.303, 1.368, 22.091], [7.265, 3.683, 14.749], [10.302, 9.343, 21.895], [3.303, 2.842, 23.479], [5.037, 1.258, 18.612], [10.288, 9.164, 19.768], [9.873, 6.0, 15.251], [6.949, 9.085, 19.705], [8.553, 1.698, 23.905], [3.303, 6.619, 22.093], [6.804, 6.618, 22.093], [8.552, 9.387, 23.853], [8.554, 5.506, 22.38], [6.431, 7.838, 18.341], [10.304, 6.621, 22.089], [1.552, 1.696, 23.903], [1.529, 1.484, 18.479], [8.52, 4.938, 20.196], [4.99, 2.762, 20.002], [10.429, 4.187, 19.756], [3.303, 8.092, 23.48], [5.053, 1.696, 23.905], [5.038, 10.213, 20.161], [8.622, 0.103, 20.185], [10.303, 1.37, 22.093], [8.244, 1.731, 16.44], [0.054, 5.32, 18.16], [5.054, 6.946, 23.905], [3.003, 3.424, 16.245], [6.802, 9.342, 21.897], [10.302, 4.093, 21.899], [1.464, 8.025, 20.117], [8.576, 1.201, 18.327], [6.567, 3.268, 16.483], [6.804, 8.091, 23.48], [10.413, 0.049, 18.034], [9.977, 2.558, 18.711], [5.049, 4.137, 23.854], [8.55, 4.138, 23.855], [1.636, 5.387, 20.252], [6.803, 1.369, 22.093], [1.476, 0.081, 20.213], [8.556, 6.946, 23.905], [5.053, 0.256, 22.38], [1.69, 4.71, 15.414], [5.402, 1.62, 16.66], [3.303, 4.092, 21.895], [3.331, 4.028, 19.716], [6.644, 4.169, 19.757], [1.552, 0.256, 22.378], [5.016, 5.329, 20.177], [5.053, 5.506, 22.381], [5.052, 9.386, 23.853], [8.552, 0.257, 22.38], [6.803, 4.091, 21.897], [3.356, 7.821, 18.471], [3.112, 9.265, 19.777], [1.551, 9.387, 23.851], [6.802, 4.856, 17.81], [1.626, 2.884, 19.929], [3.303, 9.341, 21.896], [10.303, 2.842, 23.481], [1.621, 6.682, 18.496], [1.552, 5.507, 22.381], [1.552, 6.946, 23.905], [8.646, 8.032, 19.87], [2.957, 5.101, 17.989], [4.877, 6.433, 17.276], [2.225, 1.741, 13.123], [3.815, 7.556, 13.55], [4.836, 4.314, 15.917], [5.184, 3.958, 13.456], [8.555, 6.703, 17.683], [3.429, 2.458, 14.568], [8.867, 7.682, 13.679], [0.072, 8.03, 18.065], [7.05, 2.475, 18.729], [0.117, 9.496, 13.178], [6.838, 10.476, 18.226], [1.364, 2.12, 16.583], [6.839, 10.17, 15.789], [9.881, 3.41, 15.52], [0.28, 9.161, 16.351]]}, "structure_after_r2SCAN": {"cell_angstrom": [10.5, 10.5, 29.0], "elements": "O O Si O O O O O O O Si O O O Si Si O O Si Si O O Si Si O O Si O Si Si O Si Si Si Si Si O Si Si O Si O Si O O O O O Si O O O O O O Si O O O O O O O Si O O Si O O O O O Hf O O Hf O O O O O Hf Hf Hf O Hf O O O O Hf O O O Hf O O Hf Hf O O O O O O O Hf O O O Hf Hf Hf O O O O O O O O Hf O O O Hf Hf Hf O Hf O Hf O O Hf O O O O Hf Hf Hf O O O Sr Lu O O Sr Sr O Sr O O O O O Sr Sr Lu", "tags": "01011101001011010000100101111100011100000000010100001111011111011111100021121221221111222221221111221121121221112112212122112112122221121122122111111111111111111", "positions_angstrom": [[8.918, 8.432, 8.273], [1.817, 8.362, 11.566], [9.775, 1.052, 7.04], [7.725, 10.041, 10.058], [9.747, 8.586, 10.91], [5.512, 0.728, 10.965], [4.837, 8.443, 7.871], [1.16, 6.748, 13.425], [6.283, 1.078, 8.487], [0.777, 1.049, 6.452], [5.212, 7.892, 12.995], [5.702, 6.305, 5.443], [0.747, 10.7, 10.925], [5.044, 6.704, 9.881], [7.134, 6.383, 6.315], [0.489, 9.309, 11.761], [3.78, 4.45, 5.188], [2.109, 9.531, 5.327], [1.842, 8.138, 6.169], [5.511, 2.351, 7.842], [6.165, 8.348, 14.166], [2.535, 3.349, 7.142], [4.111, 5.93, 5.839], [7.94, 3.813, 10.298], [6.579, 3.515, 7.619], [3.127, 0.343, 17.998], [0.501, 1.347, 9.822], [2.949, 3.341, 11.769], [2.399, 7.187, 12.52], [8.515, 8.63, 9.846], [4.159, 5.885, 7.463], [8.142, 3.76, 7.341], [2.794, 3.078, 8.711], [10.273, 3.606, 11.825], [2.301, 4.631, 11.082], [0.876, 6.236, 14.967], [8.94, 2.442, 6.74], [2.239, 0.499, 6.025], [9.228, 8.556, 6.683], [8.087, 7.658, 5.913], [5.133, 6.892, 8.306], [8.111, 5.044, 6.316], [3.501, 2.99, 5.877], [4.367, 2.756, 8.91], [4.866, 2.257, 6.367], [0.746, 4.842, 11.473], [2.849, 6.98, 5.52], [6.653, 4.805, 10.493], [3.508, 9.333, 8.201], [3.264, 0.193, 7.307], [6.653, 6.576, 7.857], [2.259, 8.384, 7.738], [7.589, 7.39, 10.418], [3.019, 5.986, 11.608], [0.166, 2.83, 13.156], [4.277, 10.171, 11.181], [0.204, 7.961, 6.225], [2.411, 4.445, 9.475], [7.505, 2.257, 10.444], [5.959, 6.518, 12.337], [5.084, 8.851, 11.705], [10.353, 2.589, 10.57], [8.663, 4.085, 8.852], [6.79, 0.867, 10.006], [3.602, 9.788, 9.735], [8.781, 4.22, 11.626], [6.362, 6.381, 10.755], [1.913, 1.816, 9.206], [1.463, 7.399, 15.93], [9.102, 10.183, 6.43], [2.8, 1.732, 5.095], [9.939, 0.973, 8.659], [10.206, 8.293, 23.158], [8.704, 8.878, 15.586], [3.278, 0.248, 12.252], [6.705, 3.045, 23.16], [3.307, 2.782, 17.866], [1.458, 4.338, 23.532], [3.205, 1.57, 21.771], [7.228, 3.859, 14.497], [10.204, 9.544, 21.574], [3.205, 3.044, 23.158], [4.954, 1.444, 18.325], [10.209, 9.353, 19.443], [9.77, 6.054, 15.018], [6.849, 9.28, 19.422], [8.456, 1.899, 23.585], [3.205, 6.82, 21.773], [6.706, 6.82, 21.772], [8.454, 9.588, 23.532], [8.456, 5.707, 22.06], [6.284, 7.992, 18.138], [10.206, 6.822, 21.769], [1.454, 1.897, 23.583], [1.438, 1.644, 18.163], [8.431, 5.129, 19.862], [4.914, 2.957, 19.694], [10.336, 4.361, 19.429], [3.206, 8.294, 23.16], [4.955, 1.898, 23.584], [4.943, 10.413, 19.857], [8.543, 0.31, 19.867], [10.205, 1.571, 21.772], [8.138, 1.842, 16.127], [-0.018, 5.483, 17.831], [4.956, 7.148, 23.584], [2.97, 3.589, 16.0], [6.704, 9.543, 21.576], [10.204, 4.295, 21.578], [1.378, 8.21, 19.812], [8.489, 1.369, 18.026], [6.502, 3.455, 16.221], [6.707, 8.292, 23.159], [10.309, 0.226, 17.681], [9.893, 2.762, 18.311], [4.951, 4.338, 23.533], [8.452, 4.34, 23.534], [1.54, 5.574, 19.924], [6.706, 1.57, 21.773], [1.381, 0.273, 19.876], [8.458, 7.147, 23.585], [4.955, 0.457, 22.06], [1.618, 4.816, 15.147], [5.307, 1.828, 16.378], [3.205, 4.294, 21.574], [3.238, 4.223, 19.414], [6.547, 4.373, 19.448], [1.454, 0.458, 22.057], [4.912, 5.518, 19.872], [4.955, 5.708, 22.06], [4.955, 9.588, 23.533], [8.454, 0.459, 22.059], [6.705, 4.293, 21.576], [3.251, 8.016, 18.129], [3.024, 9.444, 19.454], [1.453, 9.588, 23.53], [6.698, 5.066, 17.504], [1.517, 3.066, 19.596], [3.206, 9.542, 21.575], [10.206, 3.044, 23.16], [1.534, 6.871, 18.189], [1.454, 5.708, 22.06], [1.454, 7.147, 23.585], [8.56, 8.243, 19.562], [2.896, 5.278, 17.664], [4.79, 6.669, 16.901], [2.167, 1.832, 13.034], [3.689, 7.553, 13.472], [4.781, 4.497, 15.617], [5.152, 4.017, 13.227], [8.446, 6.883, 17.473], [3.46, 2.595, 14.343], [8.641, 7.608, 13.575], [-0.003, 8.211, 17.749], [6.988, 2.68, 18.414], [0.094, 9.5, 13.3], [6.742, 10.651, 17.926], [1.349, 2.216, 16.223], [6.719, 10.343, 15.533], [9.829, 3.519, 15.393], [0.122, 9.301, 15.958]]}, "run_times": ["melt and quench of 2 cells with the learned potential PET-MAD, 64 runs (161 atoms): 2,335 to 5,266 s each on 4 vCPUs (AMD EPYC, Intel Xeon).", "r²SCAN relaxation, 128 runs (161 atoms): 110 to 1,275 s each on 16 vCPUs (AMD EPYC, Intel Xeon).", "HSE06 single point, 4 runs (161 atoms): 382 to 676 s each on 16 vCPUs (AMD EPYC)."]}